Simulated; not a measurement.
{"formula": "CsHSi2O5", "space_group": "Pnma", "property": "spin–orbit splittings at the band edges", "method": {"name": "r²SCAN with spin–orbit coupling", "program": "dft", "known_error": "In our tests on 11 semiconductors with no atom heavier than tellurium, r²SCAN's split-off energies were typically 5% under the measured ones (in Carrier and Wei, arXiv:cond-mat/0403409), while its gaps are usually too narrow, and its spin splittings have had only one test against measurement (Sakano et al., arXiv:1205.3005)."}, "notes": ["The bands, and so the gap, were made self-consistent with spin–orbit coupling, with no atom moved.", "The crystal has an inversion, which with time reversal keeps every level twofold, so no band's spins are split.", "Coordinates of k are in the reciprocal axes of the conventional cell.", "The remaining notes are on the crystal's structure and ground state.", "The gap in r²SCAN is typically 20 to 30% too narrow, by our tests."], "values": {"r²SCAN_gap_without_the_coupling_eV": 5.53, "r²SCAN_gap_with_the_coupling_eV": 5.53, "valence_top_at": "zone-boundary point k = (0, 0.5, 0)", "conduction_bottom_at": "Γ", "valence_spin_splitting_meV": 0, "valence_spin_splitting_coefficient_α_eV_Å": 0, "conduction_spin_splitting_meV": 0, "conduction_spin_splitting_coefficient_α_eV_Å": 0}, "structure": {"cell": {"a": 4.984, "b": 8.84, "c": 12.866}, "sites": [["Cs", "4c", 0.0721, 0.25, 0.4436], ["H", "4a", 0, 0, 0], ["Si", "8d", 0.027, 0.5701, 0.1818], ["O", "4c", 0.4508, 0.25, 0.6556], ["O", "8d", 0.1036, 0.027, 0.0822], ["O", "8d", 0.221, 0.532, 0.2808]], "relaxed_in": "r²SCAN", "starting_structure": "a calculated one from the Materials Project"}, "ground_state": {"method": "r²SCAN", "program": "dft", "energy_above_hull_meV_per_atom": 0, "magnetic_order": "none"}, "notes_on_the_results": {"notes": ["Without the coupling, neither edge is a threefold level that lies clear of the other bands, so no split-off energy is given."]}, "run_times": {"this_property": ["r²SCAN+SOC single point with band energies (36 atoms, 24 k-points, with a search for the band edges over many further k-points): 36 s on 16 vCPUs (AMD EPYC)."]}}